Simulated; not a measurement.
{"title": "Solution and diffusion of O in amorphous Ni₅₀Ta₅₀", "host": "amorphous Ni₅₀Ta₅₀", "guest": "O", "method": "Plane-wave PAW DFT in VASP 6.6.1, as means over periodic cells of 100 to 120 atoms that learned potentials quenched. The learned potential PET-MAD-S 1.6 mapped the guest's sites and hops. r²SCAN chose among them, and relaxed the lowest site and the highest saddle. PBEsol and RPBE are single points on those structures, scaled to their own volumes of the host, and may themselves prefer others. The searches, relaxations and vibrations used 400 eV, the k-point (¼, ¼, ¼), Gaussian smearing of 0.15 eV and, for most elements, cheaper PAW files. The final single points used 500 eV, a shifted 2×2×2 mesh and smearing of 0.1 eV, extrapolated to none, with the files O_GW_new, Ni, Ta_pv. Atoms were moved without spin. r²SCAN's final run was repeated from starting moments for the glass alone, and for another structure if that or a rough test of its own gained over 0.01 eV. The lower counts, and the other methods have no spin. r²SCAN favours moments, so a few μB in a cell needn't mean that the real glass is magnetic. The potential's own forces on the glass alone were subtracted from it, and we added weak springs against the glass's rearrangements, which it puts too low. Sites and tops were ranked by DFT's single points, less the potential's estimate of their further relaxation, and it also chose the steps of DFT's relaxations. The highest saddle was converged on DFT's forces, has a negative curvature along its mode, and was relaxed to both sides. The energies of the other sites and tops are r²SCAN's single points at structures that the potential relaxed, and so are too high, and can lie over the converged saddle. The chain's neighbours and jumps are all the potential's, and its sample of places is spread evenly over the potential's ranking.", "lab_check": "This sort of case hasn't been checked against measurements. For H in metallic glasses, the same calculation mostly gave barriers that were too high, by 30 to 80%, and too low a D.", "known_errors": "Six cells with H, O or F were repeated in r²SCAN in four ways: on a 3×3×3 mesh, at 600 eV with more exact PAW files, relaxed on the final settings, and in a second program (our DFT code). The activation energy of diffusion moved by at most 0.08 eV or 6%, and the solution energy by at most 0.03 eV or 14% for H, and 0.11 eV or 3% for O and F. The search can err by more. A harder map, from another seed, changed neither energy in three cells with H. In six with O or F it left the solution energy alone, and changed the activation energy by −7 to +3%, or once by −13% through a fall of the glass's own. In three with Cl it moved the solution energy by −0.9 to +0.2 eV (up to 70%), and the activation energy by −8 to +39%. Relaxing four more sites in DFT gave a lower total energy in 2 of 12 cells with O or F, by 8 and 24% of the activation energy, perhaps through falls of the glass's own. No other guest had these tests. They came before a further search, with the guest in each host atom's place, which a cell names if it had it. Between the cells of one glass, the activation energy of diffusion has a standard deviation of about 15%. The solution energy's is 0.06 eV for H in alloys and 0.2 eV in nitrides and carbides (of a typical 0.4 eV), 0.2 to 0.3 eV for N, O and F (about 10%), 0.3 to 0.4 eV for B, C and Cl (35 to 50%), and 0.2, 0.45 and 0.7 eV for He, S and Ar (about 20%). Br's is 0.7 eV, as large as its typical value. A smaller difference between two hosts may be chance.", "the_host": {"cells": "3 periodic cells with no surface, chosen from four or five for a low energy and no strong Bragg peak, though so small a cell can be partly ordered or demixed. Learned potentials quenched them from the melt (NEP89, under 1 GPa, at about 2 and 8 K/ps). The learned PET-MAD-S 1.6 annealed each briefly and kept whichever of 450 or more local disturbances, swaps of unlike atoms among them, lowered it, and r²SCAN relaxed it to about zero stress, in our DFT code, which also gave its density and modulus. Such a glass can still settle further, and a deposited film can be more porous, less pure or crystalline.", "atoms_in_a_cell": {"Ni": 50, "Ta": 50}, "density_g_cm3": 13.91, "rough_bulk_modulus_GPa": 230.0}, "definitions": "The guest is one added, neutral atom in a cell of fixed size. No atom is taken out, so a slow reaction with the film could end lower. Its solution energy is that of the lowest site found, over the glass and one atom's share of triplet O₂ gas, in the same method. The activation energy of permeation is that of the highest saddle on the lowest chain of hops found that repeats without end, in whichever direction is easiest, from the same zero, and can be negative. That of diffusion is the difference of the two. Both are for a dilute guest that has found the lowest site, with no pores, surfaces or other guests, and none of the three includes vibrations. A chain restores the glass once in each period, so any easier way that leaves it changed, as by trading places with its atoms, is missed. Sites at which the potential shows that the glass has had a fall of its own aren't used. Where DFT still finds that the glass's moves at the site or the saddle lower it without the guest, that energy counts from the lower glass. The guest's own damage can hide such a fall, and none is taken out of the total energies of the chain and the other places. Vibrations are the guest's own, harmonic, with the host held, and at the saddle the two highest count. All three can be real there, since the unstable mode also moves the host. A zero-point term is to be added to its energy. D can be off by several orders of magnitude, and by most when cold. It's the chain's mean squared jump times the quantum harmonic rate from the lowest site over the highest saddle, with no tunnelling, no other sites filled and no other saddles. Its mean over the cells is geometric. A partial volume comes from the rise in pressure and the host's rough bulk modulus, and so does the estimated change at a relaxed volume, which isn't included in any value. Neighbours are at most 15% farther than the nearest atom, or 28% once each distance is divided by the sum of the two covalent radii. atoms_near gives the x, y and z from the guest, in Å, of the atoms within 3.4 Å. Charges are Bader's.", "means_over_the_cells": {"solution_energy_eV": {"r²SCAN": -4.01, "PBEsol": -3.91, "RPBE": -3.27}, "activation_energy_of_permeation_eV": {"r²SCAN": -1.9, "PBEsol": -1.88, "RPBE": -1.38}, "activation_energy_of_diffusion_eV": {"r²SCAN": 2.11, "PBEsol": 2.03, "RPBE": 1.89}, "zero-point_terms_eV": {"r²SCAN": {"solution_energy": 0.03, "activation_energy_of_permeation": 0.01, "activation_energy_of_diffusion": -0.02}}, "log10_of_D_in_m²_per_s": {"25 °C": {"r²SCAN": -42.3, "PBEsol": -41.0, "RPBE": -38.6, "spread": 3.7}, "100 °C": {"r²SCAN": -35.1, "PBEsol": -34.1, "RPBE": -32.1, "spread": 3.0}, "400 °C": {"r²SCAN": -22.4, "PBEsol": -21.8, "RPBE": -20.8, "spread": 1.7}}, "log10_of_the_ideal_gas's_pressure_in_bar_that_half_fills_the_lowest_site": {"25 °C": {"r²SCAN": -125.7, "PBEsol": -122.5, "RPBE": -100.8, "spread": 25.0}, "100 °C": {"r²SCAN": -98.5, "PBEsol": -95.9, "RPBE": -78.6, "spread": 20.0}, "400 °C": {"r²SCAN": -50.5, "PBEsol": -49.1, "RPBE": -39.4, "spread": 11.1}}}, "methods_agree_on_the_sign_of": {"solution_energy": true, "activation_energy_of_permeation": true}, "methods'_spread_as_a_%_of_the_activation_energy_of_diffusion": 10, "by_cell": {"cell 1": {"search": "On the potential, 220 starts, 100 shakes of the lower sites and 295 rough paths gave sites at 146 places over 1 Å apart, and 52 saddles. No saddles were found to join 5 of the paths that were refined, which count by their highest points. In its further search for the lowest site, 1147 starts had the guest in a host atom's place, and that atom in a hole beside it.", "solution_energy_eV": {"r²SCAN": -3.95, "PBEsol": -3.85, "RPBE": -3.12}, "activation_energy_of_permeation_eV": {"r²SCAN": -1.89, "PBEsol": -1.87, "RPBE": -1.31}, "activation_energy_of_diffusion_eV": {"r²SCAN": 2.06, "PBEsol": 1.98, "RPBE": 1.81}, "r²SCAN": {"lowest_site": {"neighbours_Å": "Ta 2.13, Ta 2.21, Ta 2.22, Ta 2.25, Ta 2.25, Ta 2.27", "charge_e": -1.39, "cell's_moment_μB": {"with_the_guest": 0.0, "glass_alone": 0.0}, "wavenumbers_per_cm": "360, 404, 473", "partial_volume_Å³": 3.2, "estimated_change_at_a_relaxed_volume_eV": -0.02, "host's_largest_move_Å": "Ta 0.40", "without_the_guest": "the glass relaxes back", "atoms_near": "Ta 1.67 -0.93 0.94; Ta 1.10 1.36 -1.35; Ta -0.05 1.83 1.25; Ta -1.24 -0.73 1.73; Ta -2.13 0.26 -0.68; Ta -0.03 -1.52 -1.68; Ni -0.19 -2.84 0.56; Ni -1.01 1.06 -2.89"}, "highest_saddle": {"neighbours_Å": "Ni 1.88, Ta 2.05, Ta 2.07, Ta 2.15, Ta 2.59", "charge_e": -1.25, "cell's_moment_μB": {"with_the_guest": 0.0, "glass_alone": 0.0}, "wavenumbers_per_cm": "208, 447, 545", "partial_volume_Å³": 7.2, "estimated_change_at_a_relaxed_volume_eV": -0.05, "host's_largest_move_Å": "Ni 0.63", "without_the_guest": "the glass relaxes back", "atoms_near": "Ni 1.30 0.07 -1.35; Ta -0.71 -1.91 -0.26; Ta -0.21 0.94 1.83; Ta -1.31 0.68 -1.55; Ta 2.07 -1.18 1.01; Ni 2.26 1.33 0.69; Ni -2.31 1.44 0.52; Ni -2.30 -0.55 1.91; Ni 1.92 -2.37 -1.25; Ta 0.17 3.30 0.45; Ta 0.36 -1.43 -3.03"}, "total_energies_over_the_lowest_site's_on_the_searches'_settings_eV": {"an_even_sample_of_the_places": [["4 Ta", 0.97], ["4 Ta", 1.16], ["4 Ta", 1.44], ["2 Ni, 3 Ta", 1.5], ["1 Ni, 3 Ta", 1.61], ["2 Ni, 3 Ta", 1.82], ["2 Ni, 2 Ta", 1.84], ["2 Ni, 4 Ta", 2.21], ["2 Ni, 3 Ta", 2.48], ["3 Ni, 3 Ta", 2.38]], "one_period_of_the_chain": [{"from": "2 Ni, 3 Ta", "site_eV": 1.87, "jump_Å": 2.0, "through": "1 Ni, 4 Ta", "converged_saddle_eV": 2.07}, {"from": "4 Ta", "site_eV": 0.93, "jump_Å": 1.3, "through": "5 Ta", "top_eV": 1.54}, {"from": "4 Ta", "site_eV": 1.52, "jump_Å": 1.0, "through": "4 Ta", "top_eV": 1.74}, {"from": "5 Ta", "site_eV": 1.57, "jump_Å": 0.8, "saddle": "none on the potential"}, {"from": "4 Ta", "site_eV": 1.2, "jump_Å": 0.3, "through": "5 Ta", "top_eV": 1.09}, {"from": "5 Ta", "site_eV": 1.08, "jump_Å": 1.6, "through": "4 Ta", "top_eV": 2.06}, {"from": "4 Ta", "site_eV": 1.42, "jump_Å": 1.3, "through": "5 Ta", "top_eV": 1.45}, {"from": "5 Ta", "site_eV": 0.75, "jump_Å": 2.0, "through": "4 Ta", "top_eV": 1.8}, {"from": "6 Ta", "site_eV": 0.11, "jump_Å": 2.1, "through": "1 Ni, 5 Ta", "top_eV": 1.76}, {"from": "1 Ni, 4 Ta", "site_eV": 1.28, "jump_Å": 1.4, "through": "3 Ta", "top_eV": 1.7}, {"from": "1 Ni, 4 Ta", "site_eV": 1.38, "jump_Å": 1.5, "through": "4 Ta", "top_eV": 1.83}, {"from": "4 Ta", "site_eV": 1.16, "jump_Å": 1.0, "through": "4 Ta", "top_eV": 1.06}, {"from": "4 Ta", "site_eV": 0.97, "jump_Å": 1.4, "through": "3 Ta", "top_eV": 1.37}, {"from": "1 Ni, 4 Ta", "site_eV": 0.81, "jump_Å": 1.4, "through": "1 Ni, 4 Ta", "top_eV": 1.96}, {"from": "1 Ni, 4 Ta", "site_eV": 1.82, "jump_Å": 1.0, "through": "1 Ni, 3 Ta", "top_eV": 1.82}, {"from": "2 Ni, 3 Ta", "site_eV": 1.65, "jump_Å": 0.8, "saddle": "none on the potential"}]}}}, "cell 2": {"search": "On the potential, 220 starts, 100 shakes of the lower sites and 373 rough paths gave sites at 156 places over 1 Å apart, and 41 saddles. No saddles were found to join 8 of the paths that were refined, which count by their highest points. In its further search for the lowest site, 1132 starts had the guest in a host atom's place, and that atom in a hole beside it.", "solution_energy_eV": {"r²SCAN": -3.9, "PBEsol": -3.76, "RPBE": -3.25}, "activation_energy_of_permeation_eV": {"r²SCAN": -1.98, "PBEsol": -1.93, "RPBE": -1.47}, "activation_energy_of_diffusion_eV": {"r²SCAN": 1.93, "PBEsol": 1.83, "RPBE": 1.78}, "r²SCAN": {"lowest_site": {"neighbours_Å": "Ta 2.05, Ta 2.06, Ta 2.06, Ta 2.07", "charge_e": -1.33, "cell's_moment_μB": {"with_the_guest": 0.0, "glass_alone": 0.0}, "wavenumbers_per_cm": "415, 457, 517", "partial_volume_Å³": 6.8, "estimated_change_at_a_relaxed_volume_eV": -0.05, "host's_largest_move_Å": "Ta 0.27", "without_the_guest": "the glass relaxes back", "atoms_near": "Ta 0.37 -0.44 1.97; Ta 1.35 1.48 -0.47; Ta -1.72 1.05 -0.45; Ta 0.81 -1.60 -1.04; Ni -1.69 -1.80 -1.63; Ni -0.32 1.36 -2.67; Ni -2.19 -0.34 2.20; Ni 1.47 1.81 2.08; Ta -1.84 -2.48 0.89; Ni 1.92 0.26 -2.64; Ni 2.38 -2.04 1.02; Ni 3.22 -0.29 -0.66"}, "highest_saddle": {"neighbours_Å": "Ni 1.94, Ta 1.98, Ta 2.00", "charge_e": -1.23, "cell's_moment_μB": {"with_the_guest": 0.0, "glass_alone": 0.0}, "wavenumbers_per_cm": "264i, 305, 686", "partial_volume_Å³": 7.2, "estimated_change_at_a_relaxed_volume_eV": -0.05, "host's_largest_move_Å": "Ta 0.43", "without_the_guest": "the glass relaxes back", "atoms_near": "Ni -1.60 0.01 1.10; Ta -0.19 -1.66 -1.06; Ta 0.57 1.79 0.70; Ni 2.27 -0.20 0.00; Ni 1.18 1.03 -1.95; Ta 1.01 -1.21 2.11; Ta -1.66 1.11 -1.75; Ni -2.02 2.35 0.39; Ni -2.40 -2.04 0.04; Ni 1.92 -2.61 -0.32; Ni -0.41 -3.03 1.19"}, "total_energies_over_the_lowest_site's_on_the_searches'_settings_eV": {"an_even_sample_of_the_places": [["1 Ni, 4 Ta", 0.69], ["1 Ni, 4 Ta", 1.11], ["2 Ni, 4 Ta", 1.38], ["1 Ni, 3 Ta", 1.27], ["1 Ni, 4 Ta", 1.69], ["4 Ta", 1.91], ["3 Ni, 2 Ta", 1.93], ["1 Ni, 3 Ta", 1.96], ["2 Ni, 4 Ta", 2.5], ["2 Ni, 2 Ta", 2.86]], "one_period_of_the_chain": [{"from": "1 Ni, 3 Ta", "site_eV": 1.5, "jump_Å": 1.6, "through": "1 Ni, 2 Ta", "converged_saddle_eV": 2.04}, {"from": "2 Ni, 3 Ta", "site_eV": 1.63, "jump_Å": 0.9, "through": "1 Ni, 3 Ta", "top_eV": 1.91}, {"from": "1 Ni, 4 Ta", "site_eV": 1.82, "jump_Å": 1.8, "through": "1 Ni, 3 Ta", "top_eV": 1.87}, {"from": "4 Ta", "site_eV": 1.31, "jump_Å": 1.7, "through": "1 Ni, 3 Ta", "top_eV": 1.79}, {"from": "1 Ni, 4 Ta", "site_eV": 1.3, "jump_Å": 1.3, "through": "1 Ni, 4 Ta", "top_eV": 1.61}, {"from": "5 Ta", "site_eV": 1.01, "jump_Å": 1.1, "through": "4 Ta", "top_eV": 0.9}, {"from": "1 Ni, 4 Ta", "site_eV": 0.61, "jump_Å": 2.8, "through": "1 Ni, 3 Ta", "top_eV": 1.85}, {"from": "1 Ni, 4 Ta", "site_eV": 1.11, "jump_Å": 1.3, "through": "2 Ni, 3 Ta", "top_eV": 1.53}, {"from": "1 Ni, 3 Ta", "site_eV": 1.41, "jump_Å": 0.4, "saddle": "none on the potential"}, {"from": "1 Ni, 4 Ta", "site_eV": 1.53, "jump_Å": 0.7, "through": "1 Ni, 5 Ta", "top_eV": 1.52}, {"from": "1 Ni, 4 Ta", "site_eV": 1.22, "jump_Å": 0.9, "through": "1 Ni, 3 Ta", "top_eV": 1.61}, {"from": "1 Ni, 3 Ta", "site_eV": 1.64, "jump_Å": 1.1, "through": "1 Ni, 4 Ta", "top_eV": 1.99}, {"from": "1 Ni, 3 Ta", "site_eV": 1.84, "jump_Å": 1.1, "through": "1 Ni, 3 Ta", "top_eV": 1.9}, {"from": "1 Ni, 4 Ta", "site_eV": 1.37, "jump_Å": 0.7, "through": "1 Ni, 4 Ta", "top_eV": 1.33}, {"from": "1 Ni, 4 Ta", "site_eV": 1.05, "jump_Å": 2.7, "through": "4 Ta", "rough_path's_top_eV": 1.51}, {"from": "1 Ni, 4 Ta", "site_eV": 0.94, "jump_Å": 1.7, "through": "4 Ta", "rough_path's_top_eV": 1.37}, {"from": "5 Ta", "site_eV": 0.37, "jump_Å": 1.7, "through": "3 Ta", "top_eV": 1.47}, {"from": "4 Ta", "site_eV": 0.87, "jump_Å": 0.4, "through": "4 Ta", "top_eV": 0.82}, {"from": "5 Ta", "site_eV": 0.8, "jump_Å": 0.5, "through": "5 Ta", "top_eV": 0.8}, {"from": "4 Ta", "site_eV": 0.74, "jump_Å": 1.8, "through": "1 Ni, 3 Ta", "top_eV": 1.48}, {"from": "1 Ni, 5 Ta", "site_eV": 0.72, "jump_Å": 1.5, "through": "4 Ta", "top_eV": 1.02}, {"from": "4 Ta", "site_eV": 0.67, "jump_Å": 1.4, "through": "1 Ni, 3 Ta", "top_eV": 1.78}, {"from": "1 Ni, 3 Ta", "site_eV": 1.88, "jump_Å": 1.6, "through": "1 Ni, 3 Ta", "top_eV": 1.87}, {"from": "1 Ni, 4 Ta", "site_eV": 0.85, "jump_Å": 0.6, "saddle": "none on the potential"}, {"from": "1 Ni, 3 Ta", "site_eV": 1.11, "jump_Å": 1.6, "through": "1 Ni, 2 Ta", "top_eV": 2.0}, {"from": "1 Ni, 3 Ta", "site_eV": 1.56, "jump_Å": 1.1, "saddle": "none on the potential"}, {"from": "1 Ni, 4 Ta", "site_eV": 1.21, "jump_Å": 1.8, "through": "1 Ni, 3 Ta", "top_eV": 1.71}, {"from": "1 Ni, 4 Ta", "site_eV": 1.0, "jump_Å": 0.7, "saddle": "none on the potential"}, {"from": "4 Ta", "site_eV": 0.58, "jump_Å": 0.9, "saddle": "none on the potential"}, {"from": "4 Ta", "site_eV": 0.15, "jump_Å": 1.5, "through": "4 Ta", "top_eV": 1.23}, {"from": "1 Ni, 4 Ta", "site_eV": 0.78, "jump_Å": 0.2, "saddle": "none on the potential"}, {"from": "1 Ni, 4 Ta", "site_eV": 0.69, "jump_Å": 1.4, "through": "4 Ta", "top_eV": 1.06}, {"from": "4 Ta", "site_eV": 0.66, "jump_Å": 1.9, "through": "1 Ni, 4 Ta", "top_eV": 1.7}, {"from": "1 Ni, 3 Ta", "site_eV": 1.54, "jump_Å": 1.2, "through": "1 Ni, 3 Ta", "top_eV": 1.73}, {"from": "1 Ni, 3 Ta", "site_eV": 1.62, "jump_Å": 0.4, "through": "1 Ni, 3 Ta", "top_eV": 1.69}, {"from": "1 Ni, 4 Ta", "site_eV": 1.72, "jump_Å": 1.3, "through": "1 Ni, 3 Ta", "top_eV": 1.8}]}}}, "cell 3": {"search": "On the potential, 220 starts, 100 shakes of the lower sites and 352 rough paths gave sites at 142 places over 1 Å apart, and 35 saddles. No saddles were found to join 11 of the paths that were refined, which count by their highest points. In its further search for the lowest site, 1145 starts had the guest in a host atom's place, and that atom in a hole beside it.", "solution_energy_eV": {"r²SCAN": -4.18, "PBEsol": -4.13, "RPBE": -3.44}, "activation_energy_of_permeation_eV": {"r²SCAN": -1.83, "PBEsol": -1.84, "RPBE": -1.36}, "activation_energy_of_diffusion_eV": {"r²SCAN": 2.34, "PBEsol": 2.3, "RPBE": 2.08}, "r²SCAN": {"lowest_site": {"neighbours_Å": "Ta 2.06, Ta 2.10, Ta 2.18, Ta 2.20, Ta 2.31", "charge_e": -1.35, "cell's_moment_μB": {"with_the_guest": 0.0, "glass_alone": 0.0}, "wavenumbers_per_cm": "335, 376, 577", "partial_volume_Å³": 3.9, "estimated_change_at_a_relaxed_volume_eV": -0.02, "host's_largest_move_Å": "Ni 4.26", "without_the_guest": "the glass relaxes to another state, at -0.04 eV on the searches' settings", "atoms_near": "Ta 1.44 0.03 -1.47; Ta -1.40 -0.40 1.51; Ta -1.67 0.93 -1.05; Ta 0.70 1.87 0.93; Ta 0.75 -2.11 0.54; Ni 1.05 -0.47 2.48; Ni 2.98 -0.26 0.99; Ni 0.93 -2.34 -1.95; Ni -0.69 -0.94 -3.06; Ta -1.80 -2.37 -1.48; Ni -0.31 3.08 -1.26"}, "highest_saddle": {"neighbours_Å": "Ni 1.87, Ta 2.01, Ta 2.05, Ta 2.12", "charge_e": -1.28, "cell's_moment_μB": {"with_the_guest": 0.0, "glass_alone": 0.0}, "wavenumbers_per_cm": "265, 406, 607", "partial_volume_Å³": 8.6, "estimated_change_at_a_relaxed_volume_eV": -0.06, "host's_largest_move_Å": "Ta 0.75", "without_the_guest": "the glass relaxes back", "atoms_near": "Ni -0.78 -0.71 1.55; Ta 0.35 -0.29 -1.96; Ta -0.35 1.98 0.40; Ta 1.84 -0.13 1.04; Ta -0.97 -2.62 -0.77; Ni 0.93 -2.45 1.27; Ta -2.92 -0.01 0.04; Ni 3.04 -0.20 -1.08; Ni -1.99 1.25 2.23; Ni -1.99 2.19 -1.55"}, "total_energies_over_the_lowest_site's_on_the_searches'_settings_eV": {"an_even_sample_of_the_places": [["1 Ni, 4 Ta", 1.07], ["2 Ni, 4 Ta", 1.22], ["1 Ni, 3 Ta", 1.42], ["1 Ni, 4 Ta", 1.65], ["2 Ni, 3 Ta", 1.87], ["1 Ni, 4 Ta", 2.24], ["2 Ni, 3 Ta", 2.26], ["2 Ni, 3 Ta", 2.16], ["2 Ni, 2 Ta", 2.65], ["3 Ni, 2 Ta", 2.91]], "one_period_of_the_chain": [{"from": "1 Ni, 4 Ta", "site_eV": 1.51, "jump_Å": 2.4, "through": "1 Ni, 3 Ta", "converged_saddle_eV": 2.34}, {"from": "4 Ta", "site_eV": 1.25, "jump_Å": 2.3, "through": "1 Ni, 3 Ta", "top_eV": 2.11}, {"from": "1 Ni, 3 Ta", "site_eV": 1.67, "jump_Å": 2.4, "through": "1 Ni, 3 Ta", "rough_path's_top_eV": 1.83}, {"from": "4 Ta", "site_eV": 1.46, "jump_Å": 0.4, "through": "1 Ni, 4 Ta", "top_eV": 1.5}, {"from": "1 Ni, 4 Ta", "site_eV": 1.47, "jump_Å": 1.1, "through": "1 Ni, 3 Ta", "top_eV": 1.66}, {"from": "1 Ni, 4 Ta", "site_eV": 1.25, "jump_Å": 2.0, "through": "3 Ta", "top_eV": 2.02}, {"from": "5 Ta", "site_eV": 0.5, "jump_Å": 1.9, "through": "1 Ni, 3 Ta", "rough_path's_top_eV": 2.01}, {"from": "1 Ni, 3 Ta", "site_eV": 1.37, "jump_Å": 0.9, "through": "3 Ta", "top_eV": 1.49}, {"from": "1 Ni, 3 Ta", "site_eV": 1.34, "jump_Å": 2.2, "through": "1 Ni, 3 Ta", "top_eV": 2.23}, {"from": "2 Ni, 3 Ta", "site_eV": 1.68, "jump_Å": 1.6, "saddle": "none on the potential"}, {"from": "4 Ta", "site_eV": 0.62, "jump_Å": 1.1, "saddle": "none on the potential"}]}}}}, "doubts": ["Some of these results are doubtful; see the notes after them."], "notes_on_the_results": {"doubts": ["In cell 3, some or all of the glass's moves at the lowest site lead, without the guest, to a state 0.02 eV lower in r²SCAN. That energy counts from the lower glass, and the values that rest on it are unsure by as much.", "In cell 3, at the lowest site one of the host's Ni atoms has moved 4.3 Å, to another place. The search can miss lower sites of that sort, and the way to this one wasn't calculated."]}, "run_times": ["r²SCAN relaxation of the glass alone, in VASP, 3 runs (100 atoms): 776 to 948 s each on 16 vCPUs (AMD EPYC, Intel Xeon).", "a map of the guest's sites and hops on the learned potential PET-MAD-S 1.6, 3 runs (101 atoms): 1,744 to 3,188 s each on 32 vCPUs (AMD EPYC).", "r²SCAN single points, relaxations and vibrations at the guest's sites, in VASP, 6 runs (101 atoms): 863 to 6,107 s each on 32 vCPUs (AMD EPYC, Intel Xeon).", "final r²SCAN single point without spin, in VASP, 11 runs (100 to 101 atoms): 1,338 to 2,316 s each on 32 vCPUs (AMD EPYC, Intel Xeon).", "final r²SCAN single point with spin, in VASP, 3 runs (100 atoms): 3,434 to 4,548 s each on 32 vCPUs (AMD EPYC, Intel Xeon).", "r²SCAN single points with and without spin, in VASP, 8 runs (100 to 101 atoms): 935 to 3,163 s each on 16 vCPUs (AMD EPYC, Intel Xeon).", "final PBEsol single point without spin, in VASP, 11 runs (100 to 101 atoms): 449 to 918 s each on 32 vCPUs (AMD EPYC, Intel Xeon).", "final RPBE single point without spin, in VASP, 11 runs (100 to 101 atoms): 635 to 829 s each on 32 vCPUs (AMD EPYC, Intel Xeon).", "r²SCAN relaxation of the glass with its guest taken out, in VASP, 7 runs (100 atoms): 1,079 to 1,738 s each on 16 vCPUs (AMD EPYC, Intel Xeon).", "r²SCAN single points, saddles and vibrations along the guest's chains of hops, in VASP, 3 runs (101 atoms): 7,267 to 13,934 s each on 32 vCPUs (Intel Xeon).", "the guest in the host's atoms' places, on the learned potential PET-MAD-S 1.6, 3 runs (101 atoms): 1,537 to 2,672 s each on 32 vCPUs (AMD EPYC, Intel Xeon).", "r²SCAN single points of the guest's gas or crystal, in VASP (2 atoms): 526 s on 16 vCPUs (AMD EPYC).", "PBEsol single points of the guest's gas or crystal, in VASP (2 atoms): 488 s on 16 vCPUs (AMD EPYC).", "RPBE single points of the guest's gas or crystal, in VASP (2 atoms): 416 s on 16 vCPUs (AMD EPYC)."]}